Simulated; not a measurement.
{"formula": "Ba6IrGa", "space_group": "Pm", "property": "Bader charges", "method": {"name": "r²SCAN, with Bader's analysis of the density", "program": "our DFT code", "known_error": "In our tests on over 100 crystals, our DFT code's and VASP's mean charges of an element differed by 0.01 e in the median, and by about 0.3 e at most, in perchlorates, where our DFT code's match a calculation with all the electrons."}, "notes": ["Sites are numbered by element in the order of the structure's list, and are given only where an element's atoms differ by 0.05 e or more.", "A Bader charge is not an oxidation state: in a salt it's usually smaller, and in an alloy it also counts how the atoms share the space.", "Our own script averages the atoms' charges, and gives any maximum of the density on a bond between two like atoms of a non-metal or metalloid to those atoms.", "Electrons between the atoms, as in an electride, count as an atom's unless the density has a maximum there.", "The values leave out spin–orbit coupling.", "The remaining notes are on the crystal's structure and ground state.", "r²SCAN can give a metal moments that are too large, or that the real one lacks, and can choose the wrong order."], "values": {"mean_charges_e": {"Ba": 0.43, "Ir": -1.89, "Ga": -0.7}, "charges_of_unlike_sites_e": {"Ba1": 0.45, "Ba2": 0.52, "Ba3": 0.49, "Ba4": 0.77, "Ba5": 0.76, "Ba6": -0.39}, "mean_basin_volumes_Å3": {"Ba": 53.8, "Ir": 37.9, "Ga": 34.6}}, "structure": {"cell": {"a": 9.154, "b": 4.408, "c": 9.861, "beta": 96.87}, "sites": [["Ba", "1a", 0, 0, 0], ["Ba", "1a", 0.0178, 0, 0.3862], ["Ba", "1a", 0.4419, 0, 0.3982], ["Ba", "1b", 0.2924, 0.5, 0.8118], ["Ba", "1b", 0.5965, 0.5, 0.1022], ["Ba", "1b", 0.7641, 0.5, 0.6636], ["Ir", "1a", 0.3156, 0, 0.1], ["Ga", "1b", 0.2316, 0.5, 0.1818]], "relaxed_in": "r²SCAN", "starting_structure": "a calculated one from the Alexandria database"}, "ground_state": {"method": "r²SCAN", "program": "our DFT code", "energy_above_hull_meV_per_atom": 77, "magnetic_order": "antiferromagnetic"}, "notes_on_the_results": {"notes": ["The remaining notes are on the crystal's structure and ground state.", "The crystal's relaxation began in space group Amm2 with 8 atoms in the primitive cell, and didn't keep that symmetry."]}, "run_times": {"this_property": ["Our DFT code, r²SCAN single point with Bader charges, 2 runs (16 atoms, 120 k-points, spin-polarised): 11 to 17 min each on 16 vCPUs."]}}